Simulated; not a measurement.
{"material": "amorphous Al₆₀Hf₂₆Ti₁₄ oxide", "family": "amorphous high-κ oxides", "design": {"base": "Al", "second": "Ti", "second_percent": 14, "third": "Hf", "third_percent": 26, "fourth": null, "fourth_percent": 0, "nitrogen": 0}, "nominal_atomic_percent": {"Al": 22.22, "Hf": 9.63, "O": 62.96, "Ti": 5.19}, "method": "One cell of this glass, which learned potentials quenched from the melt and DFT then relaxed. One cell's values scatter about the glass's. Springs kept the hot anions from pairing. So fast a quench leaves more disorder than a real glass has, and the composition may really crystallise or unmix. VASP then calculated the cells in r²SCAN+rVV10 at one k-point, without spin. A cell counts as relaxed if no force is over 0.15 eV/Å. A learned potential proposes how the ions follow a strain or a field, and directions in which it slides are pinned. That can leave one cell's modulus a fifth too high. The moduli are Voigt's averages, an upper bound. Neighbours are counted within 1.32 times the cation's usual distance to its three nearest anions, and their means are over the cations. The mean bond length averages each kind of bond's median. The formation energy is from the elements' crystals and molecules, whose runs had their own cutoff and k-meshes, with no correction. The electrons' responses are plain r²SCAN's. The spectrum is of independent electrons on a finer mesh, with the empty bands raised by HSE06's shift. Tauc's line is fitted where α is 30,000 to 200,000 per cm, and no gap is given where it ends well below the cells' lowest transitions. The index is at 633 nm, from ε∞ in a finite field, with that spectrum's dispersion.", "check_against_measurements": {"summary": "Against measurements on dense films and bulk glasses of oxides and oxynitrides, this method's mean error, and its root-mean-square error in a change, were: density 1% low and 5% (45 cases); Young's modulus 18% low and 21% (29 cases); index 1% high and 3% (34 cases); dielectric constant κ 3% low and 37% (76 cases); Tauc gap 13% low and 23% (31 cases, and 1 with no value). Over amorphous materials of all sorts, they were 1% high and 2% for 50 bond lengths, and 1% high and 13% for 53 coordination numbers. No formation energy or thermal conductivity was compared.", "properties": {"density": {"bar": "met", "least_change_taken_as_resolved": "12%"}, "Young's modulus": {"bar": "missed, with an error in a change of 21% (23% among films), against a bar of 11% and 64% for predicting no change", "least_change_taken_as_resolved": "26%"}, "refractive index": {"bar": "missed, with an error in a change of 4.1% among films, against a bar of 3.5% and 19% for predicting no change", "least_change_taken_as_resolved": "7%"}, "dielectric constant κ": {"bar": "missed, with an error in a change of 37% (45% among films), against a bar of 15% and 90% for predicting no change", "least_change_taken_as_resolved": "57%"}, "Tauc gap": {"bar": "missed, with an error in a change of 23%, against a bar of 9% and 39% for predicting no change", "least_change_taken_as_resolved": "26%"}, "mean bond length": {"bar": "missed, with an error in a change of 2.7% among films, against a bar of 2% and 22% for predicting no change", "least_change_taken_as_resolved": "4%"}, "mean coordination number": {"bar": "missed, with an error in a change of 13% (15% among films), against a bar of 10% and 69% for predicting no change", "least_change_taken_as_resolved": "17%"}}}, "atoms_in_the_cell": {"Al": 22, "Hf": 9, "O": 63, "Ti": 6}, "density_g_per_cm3": 5.279, "youngs_modulus_gpa": 171.263, "mean_coordination": 5.351, "mean_bond_length_angstrom": 1.929, "formation_energy_ev_per_atom": -3.381, "static_dielectric_constant": 14.016, "refractive_index": 1.934, "tauc_gap_ev": 4.305, "bulk_modulus_gpa": 145.826, "shear_modulus_gpa": 65.655, "electronic_dielectric_constant": 3.635, "hse06_gap_between_levels_at_gamma_ev": 4.649, "failures": [], "structure_from_the_learned_potential": {"cubic_cell_side_angstrom": 10.335, "positions_angstrom": {"Al": [[5.725, 8.624, 1.309], [1.023, 2.797, 1.257], [3.361, 9.53, 3.674], [7.928, 9.468, 2.805], [7.504, 6.287, 1.953], [3.908, 3.069, 9.961], [9.176, 6.994, 4.28], [10.145, 7.761, 1.267], [9.211, 4.775, 7.592], [6.382, 1.077, 0.39], [5.074, 3.536, 4.216], [9.919, 1.756, 7.298], [4.993, 9.688, 8.747], [1.997, 4.295, 7.623], [8.78, 0.788, 4.816], [9.198, 3.868, 3.38], [7.339, 8.739, 5.694], [7.434, 2.918, 5.824], [2.617, 1.48, 7.552], [6.116, 3.992, 1.199], [3.958, 7.625, 6.369], [7.738, 10.304, 7.983]], "Hf": [[3.682, 1.881, 2.32], [4.902, 0.572, 5.811], [1.737, 5.715, 4.379], [4.672, 6.275, 9.081], [0.722, 10.25, 2.398], [1.636, 2.667, 4.969], [0.78, 9.2, 6.112], [5.172, 6.794, 3.658], [8.915, 3.751, 10.261]], "O": [[9.677, 3.205, 1.82], [8.023, 7.065, 5.611], [4.332, 8.372, 2.565], [6.807, 7.838, 2.702], [1.962, 8.963, 9.648], [9.231, 0.426, 3.083], [3.882, 9.2, 5.402], [8.553, 7.188, 0.799], [0.011, 8.322, 7.971], [2.375, 4.467, 5.866], [5.512, 2.989, 2.571], [4.564, 9.363, 0.138], [6.584, 6.109, 8.225], [1.641, 5.537, 2.33], [3.068, 1.556, 5.846], [0.505, 5.465, 7.48], [5.76, 5.573, 2.23], [6.098, 7.3, 0.088], [5.047, 4.397, 10.107], [9.129, 9.438, 5.821], [3.412, 6.805, 0.459], [9.324, 8.225, 2.97], [7.9, 8.552, 8.491], [1.415, 8.285, 1.951], [2.829, 10.3, 1.967], [8.811, 5.526, 9.11], [8.275, 2.673, 4.309], [3.415, 6.77, 4.598], [9.225, 3.149, 8.291], [0.449, 7.09, 4.957], [6.812, 10.067, 1.498], [7.636, 4.855, 0.96], [4.536, 8.116, 8.097], [5.753, 5.06, 4.78], [2.653, 5.522, 8.845], [8.606, 5.598, 3.286], [7.216, 9.985, 4.379], [2.187, 7.741, 6.886], [1.591, 9.664, 4.224], [4.557, 5.919, 6.981], [6.419, 9.822, 6.805], [4.426, 0.675, 3.774], [8.137, 1.468, 6.578], [7.236, 2.58, 0.371], [2.775, 3.336, 0.991], [3.114, 2.957, 8.437], [0.906, 1.221, 0.337], [1.485, 1.91, 2.86], [9.323, 0.568, 8.584], [1.109, 2.754, 7.132], [7.838, 4.516, 6.461], [6.465, 0.345, 9.152], [3.357, 3.331, 3.832], [9.949, 9.437, 0.656], [1.304, 0.257, 7.651], [0.665, 4.072, 10.308], [0.086, 1.27, 5.493], [5.746, 2.504, 5.522], [4.683, 1.704, 0.462], [0.321, 4.136, 4.335], [5.757, 7.597, 5.511], [0.696, 6.747, 10.301], [4.13, 0.531, 7.785]], "Ti": [[2.917, 8.583, 0.798], [1.165, 7.088, 8.333], [1.882, 5.475, 0.544], [6.378, 5.942, 6.369], [7.727, 7.096, 9.419], [0.454, 10.175, 9.522]]}}, "structure_relaxed_by_dft": {"cubic_cell_side_angstrom": 10.321, "positions_angstrom": {"Al": [[5.717, 8.612, 1.306], [1.019, 2.802, 1.251], [3.352, 9.521, 3.665], [7.913, 9.462, 2.805], [7.483, 6.282, 1.94], [3.908, 3.066, 9.943], [9.164, 6.98, 4.267], [10.139, 7.747, 1.261], [9.204, 4.769, 7.578], [6.369, 1.076, 0.397], [5.058, 3.534, 4.217], [9.905, 1.752, 7.285], [5.001, 9.676, 8.726], [2.004, 4.28, 7.611], [8.755, 0.791, 4.811], [9.178, 3.862, 3.381], [7.326, 8.727, 5.697], [7.412, 2.911, 5.824], [2.615, 1.471, 7.538], [6.111, 3.993, 1.202], [3.95, 7.614, 6.36], [7.731, 10.296, 7.97]], "Hf": [[3.672, 1.885, 2.312], [4.894, 0.567, 5.798], [1.735, 5.701, 4.389], [4.667, 6.266, 9.069], [0.711, 10.24, 2.387], [1.632, 2.65, 4.958], [0.774, 9.181, 6.095], [5.173, 6.792, 3.658], [8.897, 3.743, 10.242]], "O": [[9.663, 3.214, 1.818], [8.009, 7.047, 5.598], [4.32, 8.362, 2.557], [6.797, 7.832, 2.701], [1.96, 8.957, 9.637], [9.213, 0.427, 3.085], [3.88, 9.179, 5.383], [8.543, 7.191, 0.804], [0.014, 8.297, 7.96], [2.384, 4.455, 5.859], [5.503, 2.987, 2.574], [4.567, 9.353, 0.132], [6.579, 6.098, 8.214], [1.636, 5.519, 2.335], [3.063, 1.544, 5.832], [0.514, 5.44, 7.455], [5.747, 5.561, 2.23], [6.089, 7.286, 0.097], [5.044, 4.391, 10.091], [9.102, 9.422, 5.829], [3.41, 6.794, 0.462], [9.315, 8.217, 2.964], [7.889, 8.542, 8.484], [1.417, 8.277, 1.948], [2.82, 10.285, 1.957], [8.82, 5.529, 9.092], [8.255, 2.666, 4.308], [3.407, 6.765, 4.582], [9.21, 3.142, 8.279], [0.446, 7.092, 4.951], [6.804, 10.053, 1.497], [7.616, 4.876, 0.917], [4.525, 8.105, 8.088], [5.749, 5.054, 4.772], [2.654, 5.513, 8.828], [8.592, 5.589, 3.272], [7.195, 9.975, 4.379], [2.183, 7.724, 6.871], [1.588, 9.655, 4.215], [4.545, 5.907, 6.965], [6.4, 9.802, 6.81], [4.409, 0.681, 3.766], [8.12, 1.461, 6.572], [7.226, 2.577, 0.39], [2.77, 3.343, 0.981], [3.105, 2.95, 8.426], [0.911, 1.225, 0.337], [1.482, 1.914, 2.849], [9.319, 0.561, 8.566], [1.108, 2.743, 7.117], [7.83, 4.504, 6.459], [6.462, 0.355, 9.142], [3.343, 3.338, 3.823], [9.942, 9.426, 0.653], [1.306, 0.244, 7.635], [0.665, 4.074, 10.285], [0.081, 1.256, 5.49], [5.727, 2.5, 5.522], [4.672, 1.701, 0.46], [0.314, 4.128, 4.341], [5.749, 7.586, 5.524], [0.7, 6.734, 10.291], [4.125, 0.531, 7.778]], "Ti": [[2.921, 8.576, 0.801], [1.163, 7.059, 8.32], [1.891, 5.461, 0.551], [6.376, 5.929, 6.364], [7.72, 7.08, 9.41], [0.465, 10.163, 9.507]]}}, "run_times": ["melt and quench on the learned potential PET-MAD-S 1.6 (with VASP's single points, to correct its pressure), 6 runs (97 to 100 atoms): 3,604 to 5,855 s each on 4 vCPUs (AMD EPYC, Intel Xeon).", "r²SCAN+rVV10 relaxation in VASP, 6 runs (97 to 100 atoms): 170 to 508 s each on 16 vCPUs (AMD EPYC, Intel Xeon).", "r²SCAN response to a field in VASP, 4 runs (97 to 100 atoms): 574 to 1,824 s each on 16 vCPUs (AMD EPYC).", "r²SCAN+rVV10 force constants in VASP, 4 runs (97 to 100 atoms): 441 to 916 s each on 16 vCPUs (AMD EPYC).", "r²SCAN+rVV10 elastic constants in VASP, 6 runs (97 to 100 atoms): 634 to 1,099 s each on 16 vCPUs (AMD EPYC).", "HSE06 levels in VASP, 4 runs (97 to 100 atoms): 138 to 245 s each on 16 vCPUs (AMD EPYC, Intel Xeon).", "r²SCAN optical spectrum in VASP, 4 runs (97 to 100 atoms): 327 to 1,031 s each on 16 vCPUs (AMD EPYC)."]}